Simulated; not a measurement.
{"formula": "BiBSe3O9", "space_group": "P2_1/c", "property": "electric field gradients and quadrupole couplings", "method": {"name": "r²SCAN", "program": "dft", "known_error": "In our tests on 74 crystals, 83 quadrupole couplings of various elements lay typically 10% from the measured ones, and within 25% four times in five, though small ones can be far off."}, "notes": ["The gradients are for atoms at rest. Vzz is the tensor's principal value of largest size. A coupling is the size of eQVzz/h, for the isotope's tabulated quadrupole moment Q (Stone, IAEA, INDC(NDS)-0833, 2021, and for Bi arXiv:2503.19488). A site's number counts its element's sites in the structure's order. The gradients are calculated with harder PAW data than usual, which can change the gradients at elements other than Bi by about a tenth.", "Spin–orbit coupling is left out, which can move the gradients at and beside Bi. In our tests it moved some heavy elements' by next to nothing, and Bi's in Bi₂Se₃ by over half.", "The remaining notes are on the crystal's structure and ground state.", "With spin–orbit coupling a gap in r²SCAN is usually too narrow, so it needn't be nearer the real one than the gap without."], "caution": "The crystal's structure or ground state is in some doubt; see the notes after the results.", "structure": {"cell": {"a": 7.53, "b": 7.54, "c": 15.366, "beta": 119.55}, "sites": [["Bi", "4e", 0.071, 0.0498, 0.268], ["B", "4e", 0.3526, 0.0322, 0.5608], ["Se", "4e", 0.0539, 0.2034, 0.9617], ["Se", "4e", 0.3639, 0.724, 0.4481], ["Se", "4e", 0.4068, 0.1339, 0.7502], ["O", "4e", 0.0466, 0.6806, 0.6665], ["O", "4e", 0.1135, 0.7479, 0.362], ["O", "4e", 0.2147, 0.0384, 0.0112], ["O", "4e", 0.2229, 0.1194, 0.465], ["O", "4e", 0.2656, 0.0461, 0.6265], ["O", "4e", 0.2759, 0.0308, 0.7981], ["O", "4e", 0.3096, 0.1593, 0.2285], ["O", "4e", 0.3753, 0.6612, 0.0475], ["O", "4e", 0.4372, 0.6108, 0.89]], "relaxed_in": "r²SCAN", "starting_structure": "a calculated one from the Open Quantum Materials Database"}, "values": {"sites": {"Bi": {"Vzz_1e21_V_per_m2": 12.8, "asymmetry": 0.58, "Vzz_axis": "at 54° to its shortest bond (to O)", "isotope": "209Bi", "quadrupole_coupling_size_MHz": 131, "highest_NQR_line_MHz": 21.2}, "B": {"Vzz_1e21_V_per_m2": -0.43, "asymmetry": 0.74, "isotope": "11B", "quadrupole_coupling_size_MHz": 0.427, "highest_NQR_line_MHz": 0.232}, "Se1": {"Vzz_1e21_V_per_m2": -40.0, "asymmetry": 0.33}, "Se2": {"Vzz_1e21_V_per_m2": -38.7, "asymmetry": 0.3}, "Se3": {"Vzz_1e21_V_per_m2": -36.9, "asymmetry": 0.26}, "O1": {"Vzz_1e21_V_per_m2": 13.6, "asymmetry": 0.46, "isotope": "17O", "quadrupole_coupling_size_MHz": 8.43, "highest_NQR_line_MHz": 2.44}, "O2": {"Vzz_1e21_V_per_m2": 14.3, "asymmetry": 0.33, "isotope": "17O", "quadrupole_coupling_size_MHz": 8.85, "highest_NQR_line_MHz": 2.6}, "O3": {"Vzz_1e21_V_per_m2": 13.1, "asymmetry": 0.23, "isotope": "17O", "quadrupole_coupling_size_MHz": 8.12, "highest_NQR_line_MHz": 2.41}, "O4": {"Vzz_1e21_V_per_m2": 11.9, "asymmetry": 0.8, "isotope": "17O", "quadrupole_coupling_size_MHz": 7.35, "highest_NQR_line_MHz": 2.01}, "O5": {"Vzz_1e21_V_per_m2": 13.4, "asymmetry": 0.56, "isotope": "17O", "quadrupole_coupling_size_MHz": 8.27, "highest_NQR_line_MHz": 2.35}, "O6": {"Vzz_1e21_V_per_m2": 14.4, "asymmetry": 0.23, "isotope": "17O", "quadrupole_coupling_size_MHz": 8.9, "highest_NQR_line_MHz": 2.64}, "O7": {"Vzz_1e21_V_per_m2": 13.6, "asymmetry": 0.35, "isotope": "17O", "quadrupole_coupling_size_MHz": 8.4, "highest_NQR_line_MHz": 2.46}, "O8": {"Vzz_1e21_V_per_m2": 14.7, "asymmetry": 0.41, "isotope": "17O", "quadrupole_coupling_size_MHz": 9.1, "highest_NQR_line_MHz": 2.65}, "O9": {"Vzz_1e21_V_per_m2": 13.5, "asymmetry": 0.58, "isotope": "17O", "quadrupole_coupling_size_MHz": 8.34, "highest_NQR_line_MHz": 2.36}}}, "ground_state": {"method": "r²SCAN", "program": "dft", "energy_above_hull_meV_per_atom": 0, "magnetic_order": "none"}, "notes_on_the_results": {"notes": ["By Löwdin's projections, Bi's p orbital along the axis of Vzz holds 0.47 electrons, and the two across it 0.50 each on average. These counts move charge from anions to cations, so they compare only between sites with like neighbours, and to about 0.03 electron. In our tests an imbalance of under 0.2 electron followed the gradient poorly.", "The remaining notes are on the crystal's structure and ground state.", "The ground state's band edges weren't searched for again with spin–orbit coupling, so its gap with that may be too wide.", "Without spin–orbit coupling, a wide gap in r²SCAN of an oxide of Bi is typically within about 10% of the measured edge of absorption."]}, "run_times": {"this_property": ["r²SCAN single point with electric field gradients (56 atoms, 60 k-points, 800 eV cutoff): 1.8 min on 16 vCPUs (Intel Xeon).", "r²SCAN single point (56 atoms, 60 k-points): 44 s on 16 vCPUs (AMD EPYC).", "Together these used 41 vCPU-minutes."]}}